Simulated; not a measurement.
{"series": "Ta in place of an atom near conductors' faces", "what_changes": "the face and the site", "about": "These values are gathered from the members' own records, and the series may have further members that aren't given here. A pair of members is compared in the methods that have both. The methods disagree on it if two put it in opposite orders, each by more than any stated margin, and it's otherwise too close to tell if one is within that margin. Signs are counted likewise. A percentage is null where the mean size is within the margin. Agreement between methods doesn't show that they're right.", "quantities": [{"quantity": "the formation energy at the inner site, in eV", "methods_and_checks": ["Plane-wave PAW DFT in VASP 6.6.1, with its usual datasets at 450 eV. rev-vdW-DF2 made the structures, from the proposals of the learned potential PET-MAD. RPBE, BEEF-vdW and r²SCAN+rVV10 are single points on those, with all lengths scaled to each one's own lattice. The face is an ideal one, in a small cell with no other defect, and energies are electronic unless they say otherwise. The outer site is that element's outermost, and the inner one the deepest that was calculated on the same sublattice, each with its depth under the face's outermost atoms. B, C, N, O, P, S, the halogens, Ga, As, In and Sb are counted from their hydrides less H2, H from H2, Mn from its free atom, and the rest from their solids. Our check against measurements, mostly quoted ones, had only lone atoms in pure metals, with no halogen and only two on a lattice site. It added the interstitials' zero-point energies. For the deepest H's energy against the enthalpy of solution in the bulk, in 14 cases (H), rev-vdW-DF2 was off by a mean 0.11 eV (24% of their mean size), and by 21% in the changes between them, which met our mark. The first figure is 42% in RPBE, 52% in BEEF-vdW and 23% in r²SCAN+rVV10. For the face's state against the deepest, beside the enthalpy of segregation, in 15 cases (C, S, Si and H), rev-vdW-DF2 was off by a mean 0.29 eV (23% of their mean size), and by 56% in the changes between them, which missed our mark. The first figure is 25% in RPBE, 25% in BEEF-vdW and 30% in r²SCAN+rVV10. Those on a lattice site were off by 0.70 eV (50%) and 0.75 eV (79%), against measurements that we had marked beforehand as weak."], "members": [{"member": "Al at 0.0 and 4.1 Å in CoAl(110)", "r²SCAN+rVV10": 0.9}, {"member": "Al at 0.0 and 4.2 Å in NiAl(110)", "rev-vdW-DF2": 1.34, "RPBE": 1.28, "BEEF-vdW": 1.4, "r²SCAN+rVV10": 1.47}, {"member": "Al at 0.0 and 4.2 Å in RuAl(110)", "BEEF-vdW": -0.4}, {"member": "Al at 0.0 and 4.3 Å in RhAl(110)", "rev-vdW-DF2": 1.5, "RPBE": 1.46, "BEEF-vdW": 1.57, "r²SCAN+rVV10": 1.65}, {"member": "Al at 0.0 and 4.4 Å in IrAl(110)", "rev-vdW-DF2": 1.3, "RPBE": 1.23, "BEEF-vdW": 1.33, "r²SCAN+rVV10": 1.48}, {"member": "Al at 0.0 and 4.7 Å in Al(111)"}, {"member": "Al at 0.0 and 4.7 Å in θ-CuAl₂(001)"}, {"member": "Al at 0.0 and 4.9 Å in Al₃Sc(111)", "rev-vdW-DF2": 1.4, "RPBE": 1.3, "BEEF-vdW": 1.38, "r²SCAN+rVV10": 1.46}, {"member": "Al at 0.0 and 5.3 Å in Al₃Ta(110)", "rev-vdW-DF2": 1.41, "RPBE": 1.3, "BEEF-vdW": 1.39, "r²SCAN+rVV10": 1.51}, {"member": "Al at 0.0 and 5.4 Å in Al₃Ti(110)", "rev-vdW-DF2": 1.29, "RPBE": 1.2, "BEEF-vdW": 1.28, "r²SCAN+rVV10": 1.33}, {"member": "Al at 0.0 and 5.5 Å in γ-TiAl(110)", "rev-vdW-DF2": 1.04, "BEEF-vdW": 1.08, "r²SCAN+rVV10": 1.22}, {"member": "Al at 0.0 and 5.7 Å in NiAl(100)", "note": "The clean slab may be a magnet, as its test with spin gave no usable energy.", "rev-vdW-DF2": 1.5, "RPBE": 1.42, "BEEF-vdW": 1.55, "r²SCAN+rVV10": 1.65}, {"member": "Al at 0.0 and 5.8 Å in RuAl(100)"}, {"member": "Co at 0.0 and 3.8 Å in CoSi₂(110)", "note": "The state at 1.9 Å isn't the lowest that was found. A structure with the guest over 2.4 Å from the site lies 0.42 eV lower, in rev-vdW-DF2 on the structures' mesh, and such structures weren't sought for themselves. The state at 3.8 Å isn't the lowest that was found. A structure with the guest over 2.4 Å from the site lies 0.22 eV lower, in rev-vdW-DF2 on the structures' mesh, and such structures weren't sought for themselves.", "rev-vdW-DF2": 2.51, "RPBE": 2.29, "BEEF-vdW": 2.24, "r²SCAN+rVV10": 2.47}, {"member": "Co at 0.0 and 4.0 Å in Co(0001)", "rev-vdW-DF2": 0.0, "RPBE": 0.09}, {"member": "Co at 0.1 and 4.3 Å in CoSi(100)", "note": "The clean slab may be a magnet, as its test with spin gave no usable energy.", "rev-vdW-DF2": 2.62, "RPBE": 2.48, "BEEF-vdW": 2.56, "r²SCAN+rVV10": 2.82}, {"member": "Co at 0.2 and 4.1 Å in CoAl(110)", "note": "The state at 4.1 Å may be a magnet, as its test with spin gave no usable energy.", "rev-vdW-DF2": 2.85, "RPBE": 2.63, "BEEF-vdW": 2.8, "r²SCAN+rVV10": 3.13}, {"member": "Co at 0.7 and 3.8 Å in CoSi₂(111)", "note": "At 3.8 Å the guest lies 0.8 Å off the site, beside or over the vacancy, rather than in it.", "rev-vdW-DF2": 2.4, "RPBE": 2.15, "BEEF-vdW": 2.2, "r²SCAN+rVV10": 2.18}, {"member": "Cu at 0.0 and 3.7 Å in Cu(110)", "rev-vdW-DF2": 1.19, "RPBE": 1.19, "BEEF-vdW": 1.27, "r²SCAN+rVV10": 1.34}, {"member": "Cu at 0.0 and 4.1 Å in Cu(111)", "rev-vdW-DF2": 1.2, "RPBE": 1.16, "BEEF-vdW": 1.26, "r²SCAN+rVV10": 1.35}, {"member": "Cu at 0.0 and 5.4 Å in Cu(100)", "rev-vdW-DF2": 1.08, "RPBE": 1.07, "BEEF-vdW": 1.16, "r²SCAN+rVV10": 1.22}, {"member": "Cu at 1.0 and 3.5 Å in θ-CuAl₂(001)", "note": "The state at 3.5 Å has a whole plane of the film shifted sideways by 0.4 Å, so its energy may depend on the slab's size.", "rev-vdW-DF2": 1.97, "RPBE": 1.79, "BEEF-vdW": 1.72, "r²SCAN+rVV10": 2.13}, {"member": "Ir at 0.0 and 3.8 Å in Ir(100)", "rev-vdW-DF2": -1.91, "RPBE": -1.89, "BEEF-vdW": -1.91, "r²SCAN+rVV10": -2.05}, {"member": "Ir at 0.0 and 4.4 Å in Ir(111)", "rev-vdW-DF2": -2.24, "RPBE": -2.19, "BEEF-vdW": -2.22, "r²SCAN+rVV10": -2.39}, {"member": "Ir at 0.0 and 4.6 Å in Ir(211)", "rev-vdW-DF2": -2.0, "RPBE": -1.96, "BEEF-vdW": -1.98, "r²SCAN+rVV10": -2.13}, {"member": "Ir at 0.3 and 4.4 Å in IrAl(110)", "rev-vdW-DF2": 2.89, "RPBE": 2.82, "BEEF-vdW": 2.91, "r²SCAN+rVV10": 3.25}, {"member": "Ir at 0.6 and 3.5 Å in IrSi(011)", "rev-vdW-DF2": 0.7}, {"member": "Mo at 0.0 and 4.0 Å in Mo(321)", "rev-vdW-DF2": -0.5, "BEEF-vdW": -0.5}, {"member": "Mo at 0.0 and 4.4 Å in Mo(110)", "note": "The state at 0.0 Å may be a magnet, as its test with spin gave no usable energy."}, {"member": "Mo at 0.0 and 4.6 Å in Mo(100)"}, {"member": "Mo at 0.0 and 5.2 Å in Mo(111)"}, {"member": "Mo at 0.1 and 4.6 Å in tetragonal MoSi₂(110)"}, {"member": "Mo at 0.6 and 4.1 Å in Mo₃Si(110)"}, {"member": "Mo at 1.1 and 5.0 Å in tetragonal MoSi₂(112)"}, {"member": "Mo at 1.2 and 4.6 Å in hexagonal MoSi₂(10-11)", "rev-vdW-DF2": 0.07, "r²SCAN+rVV10": 0.09}, {"member": "N at 0.0 and 4.3 Å in TiN(100)", "note": "At 0.0 Å the guest lies 1.3 Å off the site, beside or over the vacancy, rather than in it. At 4.3 Å the guest lies 1.0 Å off the site, beside or over the vacancy, rather than in it. The state at 2.1 Å isn't the lowest that was found. A structure with one of the film's atoms moved by over 1.5 Å lies 6.01 eV lower, in rev-vdW-DF2 on the structures' mesh, and such structures weren't sought for themselves.", "rev-vdW-DF2": 11.42, "RPBE": 10.46, "BEEF-vdW": 10.98, "r²SCAN+rVV10": 11.96}, {"member": "N at 0.0 and 4.8 Å in ε-TaN(10-11)", "note": "At 0.0 Å the guest lies 1.3 Å off the site, beside or over the vacancy, rather than in it. At 4.8 Å the guest lies 0.9 Å off the site, beside or over the vacancy, rather than in it. The state at 2.4 Å isn't the lowest that was found. A structure with one of the film's atoms moved by over 1.5 Å lies 4.61 eV lower, in rev-vdW-DF2 on the structures' mesh, and such structures weren't sought for themselves. The state at 4.8 Å isn't the lowest that was found. A structure with one of the film's atoms moved by over 1.5 Å lies 3.92 eV lower, in rev-vdW-DF2 on the structures' mesh, and such structures weren't sought for themselves.", "rev-vdW-DF2": 10.2, "RPBE": 9.42, "BEEF-vdW": 9.93, "r²SCAN+rVV10": 10.68}, {"member": "Nb at 0.0 and 4.6 Å in Nb(110)", "rev-vdW-DF2": -0.02, "RPBE": -0.02, "BEEF-vdW": -0.02, "r²SCAN+rVV10": -0.02}, {"member": "Nb at 0.7 and 4.1 Å in NbSi₂(10-12)"}, {"member": "Ni at 0.0 and 4.0 Å in Ni(111)"}, {"member": "Ni at 0.0 and 4.4 Å in δ-Ni₂Si(100)", "note": "The clean slab may be a magnet, as its test with spin gave no usable energy. The state at 0.0 Å may be a magnet, as its test with spin gave no usable energy. The state at 0.7 Å has one of the film's atoms 1.3 Å off its site, so its energy includes that rearrangement. The state at 3.8 Å has a whole plane of the film shifted sideways by 0.3 Å, so its energy may depend on the slab's size. The state at 4.4 Å may be a magnet, as its test with spin gave no usable energy.", "rev-vdW-DF2": 1.02, "r²SCAN+rVV10": 1.16}, {"member": "Ni at 0.0 and 5.2 Å in Ni(100)", "BEEF-vdW": -0.9}, {"member": "Ni at 0.2 and 4.2 Å in NiAl(110)", "rev-vdW-DF2": 2.61, "RPBE": 2.45, "BEEF-vdW": 2.53, "r²SCAN+rVV10": 2.82}, {"member": "Ni at 0.7 and 3.8 Å in NiSi₂(111)", "note": "The state at 3.8 Å has a whole plane of the film shifted sideways by 0.4 Å, so its energy may depend on the slab's size.", "rev-vdW-DF2": 2.65, "RPBE": 2.51, "BEEF-vdW": 2.46, "r²SCAN+rVV10": 3.14}, {"member": "Pd at 0.0 and 3.9 Å in Pd(100)", "rev-vdW-DF2": -3.15, "RPBE": -3.01, "BEEF-vdW": -2.94, "r²SCAN+rVV10": -3.23}, {"member": "Pd at 0.0 and 4.5 Å in Pd(111)", "rev-vdW-DF2": -3.16, "RPBE": -3.03, "BEEF-vdW": -2.93, "r²SCAN+rVV10": -3.24}, {"member": "Pt at 0.0 and 4.6 Å in Pt(111)", "rev-vdW-DF2": -3.63, "RPBE": -3.57, "BEEF-vdW": -3.52, "r²SCAN+rVV10": -3.85}, {"member": "Pt at 1.0 and 4.0 Å in PtSi(011)", "rev-vdW-DF2": 1.12, "RPBE": 1.15, "BEEF-vdW": 1.07, "r²SCAN+rVV10": 1.18}, {"member": "Rh at 0.0 and 3.7 Å in Rh(100)", "rev-vdW-DF2": -1.87, "RPBE": -1.87, "BEEF-vdW": -1.88, "r²SCAN+rVV10": -1.95}, {"member": "Rh at 0.0 and 4.3 Å in Rh(111)", "rev-vdW-DF2": -2.08, "RPBE": -2.06, "BEEF-vdW": -2.08, "r²SCAN+rVV10": -2.18}, {"member": "Rh at 0.0 and 4.5 Å in Rh(211)", "rev-vdW-DF2": -1.87, "RPBE": -1.87, "BEEF-vdW": -1.88, "r²SCAN+rVV10": -1.95}, {"member": "Rh at 0.0 and 5.2 Å in Rh(110)", "rev-vdW-DF2": -2.11, "RPBE": -2.1, "BEEF-vdW": -2.13, "r²SCAN+rVV10": -2.23}, {"member": "Rh at 0.2 and 4.3 Å in RhAl(110)", "rev-vdW-DF2": 3.56, "RPBE": 3.43, "BEEF-vdW": 3.47, "r²SCAN+rVV10": 3.82}, {"member": "Ru at 0.0 and 3.9 Å in Ru(10-15)"}, {"member": "Ru at 0.0 and 4.2 Å in Ru(0001)"}, {"member": "Ru at 0.0 and 4.4 Å in Ru(10-11)"}, {"member": "Ru at 0.0 and 4.6 Å in Ru(10-10)"}, {"member": "Ru at 0.2 and 4.2 Å in CsCl-type RuSi(110)", "rev-vdW-DF2": 1.91, "RPBE": 1.93, "BEEF-vdW": 1.95, "r²SCAN+rVV10": 2.31}, {"member": "Ru at 1.3 and 4.3 Å in RuAl(100)", "BEEF-vdW": 0.5}, {"member": "Sc at 0.2 and 4.9 Å in Al₃Sc(111)"}, {"member": "Si at 0.0 and 3.2 Å in Mo₃Si(110)", "rev-vdW-DF2": 1.68, "RPBE": 1.67, "BEEF-vdW": 1.71, "r²SCAN+rVV10": 1.84}, {"member": "Si at 0.0 and 3.8 Å in CoSi₂(110)", "rev-vdW-DF2": 0.5}, {"member": "Si at 0.0 and 4.1 Å in NbSi₂(10-12)", "rev-vdW-DF2": 1.81, "RPBE": 1.77, "BEEF-vdW": 1.81, "r²SCAN+rVV10": 1.83}, {"member": "Si at 0.0 and 4.2 Å in CsCl-type RuSi(110)", "rev-vdW-DF2": 0.4}, {"member": "Si at 0.0 and 4.2 Å in TaSi₂(10-12)", "rev-vdW-DF2": 1.81, "RPBE": 1.78, "BEEF-vdW": 1.84, "r²SCAN+rVV10": 1.86}, {"member": "Si at 0.0 and 4.4 Å in C54-TiSi₂(111)", "rev-vdW-DF2": 1.53, "RPBE": 1.49, "BEEF-vdW": 1.55, "r²SCAN+rVV10": 1.53}, {"member": "Si at 0.0 and 4.4 Å in CoSi(100)", "note": "The clean slab may be a magnet, as its test with spin gave no usable energy.", "rev-vdW-DF2": 1.25, "RPBE": 1.26, "BEEF-vdW": 1.31, "r²SCAN+rVV10": 1.48}, {"member": "Si at 0.0 and 4.4 Å in tetragonal MoSi₂(112)", "rev-vdW-DF2": 1.57, "RPBE": 1.56, "BEEF-vdW": 1.6, "r²SCAN+rVV10": 1.68}, {"member": "Si at 0.0 and 4.4 Å in tetragonal WSi₂(112)", "rev-vdW-DF2": 1.52, "RPBE": 1.51, "BEEF-vdW": 1.57, "r²SCAN+rVV10": 1.63}, {"member": "Si at 0.0 and 4.5 Å in IrSi(011)", "note": "The state at 1.5 Å has a whole plane of the film shifted sideways by 0.3 Å, so its energy may depend on the slab's size. The state at 2.7 Å has a whole plane of the film shifted sideways by 0.3 Å, so its energy may depend on the slab's size. The state at 4.5 Å has a whole plane of the film shifted sideways by 0.5 Å, so its energy may depend on the slab's size.", "r²SCAN+rVV10": 1.0}, {"member": "Si at 0.0 and 4.5 Å in hexagonal MoSi₂(10-11)", "rev-vdW-DF2": 1.69, "RPBE": 1.7, "BEEF-vdW": 1.74, "r²SCAN+rVV10": 1.77}, {"member": "Si at 0.0 and 4.5 Å in tetragonal MoSi₂(110)", "rev-vdW-DF2": 2.13, "RPBE": 2.14, "BEEF-vdW": 2.2, "r²SCAN+rVV10": 2.27}, {"member": "Si at 0.0 and 4.6 Å in C54-TiSi₂(131)", "rev-vdW-DF2": 1.53, "RPBE": 1.52, "BEEF-vdW": 1.57, "r²SCAN+rVV10": 1.58}, {"member": "Si at 0.0 and 4.6 Å in NiSi₂(111)", "note": "At 0.0 Å the guest lies 2.2 Å off the site, beside or over the vacancy, rather than in it."}, {"member": "Si at 0.0 and 5.1 Å in PtSi(011)", "note": "At 0.0 Å the guest lies 1.0 Å off the site, beside or over the vacancy, rather than in it. The state at 0.0 Å has one of the film's atoms 1.5 Å off its site, so its energy includes that rearrangement.", "rev-vdW-DF2": 1.87, "RPBE": 1.79, "BEEF-vdW": 1.88, "r²SCAN+rVV10": 1.95}, {"member": "Si at 0.0 and 5.4 Å in C49-TiSi₂(021)", "note": "The state at 0.0 Å isn't the lowest that was found. A structure with the guest over 2.4 Å from the site lies 0.26 eV lower, in rev-vdW-DF2 on the structures' mesh, and such structures weren't sought for themselves.", "rev-vdW-DF2": 1.45, "RPBE": 1.37, "BEEF-vdW": 1.44, "r²SCAN+rVV10": 1.4}, {"member": "Si at 0.0 and 5.6 Å in ZrSi₂(021)", "note": "At 5.6 Å the guest lies 0.9 Å off the site, beside or over the vacancy, rather than in it. The state at 0.4 Å isn't the lowest that was found. A structure with one of the film's atoms moved by over 1.5 Å lies 0.74 eV lower, in rev-vdW-DF2 on the structures' mesh, and such structures weren't sought for themselves.", "rev-vdW-DF2": 1.96, "RPBE": 1.85, "BEEF-vdW": 1.9, "r²SCAN+rVV10": 1.91}, {"member": "Si at 0.0 and 6.1 Å in CoSi₂(111)", "note": "At 0.0 Å the guest lies 2.0 Å off the site, beside or over the vacancy, rather than in it."}, {"member": "Si at 0.4 and 5.4 Å in ScSi(010)", "note": "The state at 2.1 Å has one of the film's atoms 1.4 Å off its site, so its energy includes that rearrangement. The state at 5.4 Å may be a magnet, as its test with spin gave no usable energy.", "rev-vdW-DF2": 3.87, "RPBE": 3.76, "BEEF-vdW": 3.87, "r²SCAN+rVV10": 4.16}, {"member": "Si at 0.6 and 3.5 Å in δ-Ni₂Si(100)", "note": "The clean slab may be a magnet, as its test with spin gave no usable energy. The state at 3.5 Å isn't the lowest that was found. A structure with one of the film's atoms moved by over 1.5 Å lies 0.41 eV lower, in rev-vdW-DF2 on the structures' mesh, and such structures weren't sought for themselves.", "rev-vdW-DF2": 1.57, "RPBE": 1.59, "BEEF-vdW": 1.67, "r²SCAN+rVV10": 1.8}, {"member": "Ti at 0.0 and 4.5 Å in Ti(0001)", "note": "The clean slab is 0.02 eV lower with spin in rev-vdW-DF2, with a moment of 5.1 μB. Every method's energy includes that gain, and the structure wasn't relaxed with it. The state at 0.0 Å is 0.02 eV lower with spin in rev-vdW-DF2, with a moment of 4.8 μB. Every method's energy includes that gain, and the structure wasn't relaxed with it. The state at 2.2 Å is 0.02 eV lower with spin in rev-vdW-DF2, with a moment of 5.5 μB. Every method's energy includes that gain, and the structure wasn't relaxed with it. The state at 4.5 Å is 0.02 eV lower with spin in rev-vdW-DF2, with a moment of 5.3 μB. Every method's energy includes that gain, and the structure wasn't relaxed with it.", "rev-vdW-DF2": 0.3}, {"member": "Ti at 0.0 and 4.6 Å in C54-TiSi₂(131)"}, {"member": "Ti at 0.2 and 4.2 Å in TiN(100)", "note": "The state at 4.2 Å may be a magnet, as its test with spin gave no usable energy.", "rev-vdW-DF2": 1.58, "RPBE": 1.5, "BEEF-vdW": 1.55, "r²SCAN+rVV10": 1.76}, {"member": "Ti at 1.0 and 4.5 Å in C49-TiSi₂(021)"}, {"member": "Ti at 1.0 and 4.7 Å in C54-TiSi₂(111)"}, {"member": "Ti at 1.3 and 4.0 Å in Al₃Ti(110)"}, {"member": "Ti at 1.3 and 4.2 Å in γ-TiAl(110)"}, {"member": "W at 0.0 and 4.4 Å in W(110)"}, {"member": "W at 0.0 and 4.6 Å in W(100)", "note": "The state at 0.0 Å has a whole plane of the film shifted sideways by 0.5 Å, so its energy may depend on the slab's size.", "r²SCAN+rVV10": -0.3}, {"member": "W at 1.2 and 5.1 Å in tetragonal WSi₂(112)", "rev-vdW-DF2": -0.08, "RPBE": -0.06, "BEEF-vdW": -0.06, "r²SCAN+rVV10": -0.04}, {"member": "Zr at 1.1 and 4.6 Å in ZrSi₂(021)", "r²SCAN+rVV10": 1.11}]}, {"quantity": "the energy at the outer site over that at the inner, in eV", "methods_and_checks": ["Plane-wave PAW DFT in VASP 6.6.1, with its usual datasets at 450 eV. rev-vdW-DF2 made the structures, from the proposals of the learned potential PET-MAD. RPBE, BEEF-vdW and r²SCAN+rVV10 are single points on those, with all lengths scaled to each one's own lattice. The face is an ideal one, in a small cell with no other defect, and energies are electronic unless they say otherwise. The outer site is that element's outermost, and the inner one the deepest that was calculated on the same sublattice, each with its depth under the face's outermost atoms. B, C, N, O, P, S, the halogens, Ga, As, In and Sb are counted from their hydrides less H2, H from H2, Mn from its free atom, and the rest from their solids. Our check against measurements, mostly quoted ones, had only lone atoms in pure metals, with no halogen and only two on a lattice site. It added the interstitials' zero-point energies. For the deepest H's energy against the enthalpy of solution in the bulk, in 14 cases (H), rev-vdW-DF2 was off by a mean 0.11 eV (24% of their mean size), and by 21% in the changes between them, which met our mark. The first figure is 42% in RPBE, 52% in BEEF-vdW and 23% in r²SCAN+rVV10. For the face's state against the deepest, beside the enthalpy of segregation, in 15 cases (C, S, Si and H), rev-vdW-DF2 was off by a mean 0.29 eV (23% of their mean size), and by 56% in the changes between them, which missed our mark. The first figure is 25% in RPBE, 25% in BEEF-vdW and 30% in r²SCAN+rVV10. Those on a lattice site were off by 0.70 eV (50%) and 0.75 eV (79%), against measurements that we had marked beforehand as weak."], "members": [{"member": "Al at 0.0 and 4.1 Å in CoAl(110)", "rev-vdW-DF2": -0.06, "RPBE": -0.07, "BEEF-vdW": -0.08, "r²SCAN+rVV10": -0.25}, {"member": "Al at 0.0 and 4.2 Å in NiAl(110)", "rev-vdW-DF2": 0.16, "r²SCAN+rVV10": 0.01}, {"member": "Al at 0.0 and 4.2 Å in RuAl(110)"}, {"member": "Al at 0.0 and 4.3 Å in RhAl(110)", "RPBE": -0.13, "r²SCAN+rVV10": -0.25}, {"member": "Al at 0.0 and 4.4 Å in IrAl(110)", "r²SCAN+rVV10": -0.71}, {"member": "Al at 0.0 and 4.7 Å in Al(111)", "RPBE": 0.8}, {"member": "Al at 0.0 and 4.7 Å in θ-CuAl₂(001)"}, {"member": "Al at 0.0 and 4.9 Å in Al₃Sc(111)"}, {"member": "Al at 0.0 and 5.3 Å in Al₃Ta(110)", "rev-vdW-DF2": 0.77, "RPBE": 0.69, "BEEF-vdW": 0.71}, {"member": "Al at 0.0 and 5.4 Å in Al₃Ti(110)"}, {"member": "Al at 0.0 and 5.5 Å in γ-TiAl(110)", "r²SCAN+rVV10": 0.69}, {"member": "Al at 0.0 and 5.7 Å in NiAl(100)", "note": "The clean slab may be a magnet, as its test with spin gave no usable energy.", "rev-vdW-DF2": 0.14, "RPBE": 0.08, "BEEF-vdW": 0.04, "r²SCAN+rVV10": 0.0}, {"member": "Al at 0.0 and 5.8 Å in RuAl(100)", "rev-vdW-DF2": 1.49, "RPBE": 1.36, "BEEF-vdW": 1.44, "r²SCAN+rVV10": 1.62}, {"member": "Co at 0.0 and 3.8 Å in CoSi₂(110)", "note": "The state at 1.9 Å isn't the lowest that was found. A structure with the guest over 2.4 Å from the site lies 0.42 eV lower, in rev-vdW-DF2 on the structures' mesh, and such structures weren't sought for themselves. The state at 3.8 Å isn't the lowest that was found. A structure with the guest over 2.4 Å from the site lies 0.22 eV lower, in rev-vdW-DF2 on the structures' mesh, and such structures weren't sought for themselves.", "rev-vdW-DF2": -1.08, "BEEF-vdW": -0.9, "r²SCAN+rVV10": -1.26}, {"member": "Co at 0.0 and 4.0 Å in Co(0001)", "rev-vdW-DF2": -0.03, "RPBE": 0.08, "BEEF-vdW": 0.1, "r²SCAN+rVV10": 0.06}, {"member": "Co at 0.1 and 4.3 Å in CoSi(100)", "note": "The clean slab may be a magnet, as its test with spin gave no usable energy.", "RPBE": -0.94, "BEEF-vdW": -0.99, "r²SCAN+rVV10": -1.41}, {"member": "Co at 0.2 and 4.1 Å in CoAl(110)", "note": "The state at 4.1 Å may be a magnet, as its test with spin gave no usable energy.", "rev-vdW-DF2": -1.34, "RPBE": -1.16, "BEEF-vdW": -1.17, "r²SCAN+rVV10": -1.68}, {"member": "Co at 0.7 and 3.8 Å in CoSi₂(111)", "note": "At 3.8 Å the guest lies 0.8 Å off the site, beside or over the vacancy, rather than in it."}, {"member": "Cu at 0.0 and 3.7 Å in Cu(110)", "RPBE": 1.06, "BEEF-vdW": 1.15}, {"member": "Cu at 0.0 and 4.1 Å in Cu(111)", "BEEF-vdW": 0.59, "r²SCAN+rVV10": 0.33}, {"member": "Cu at 0.0 and 5.4 Å in Cu(100)", "RPBE": 1.04}, {"member": "Cu at 1.0 and 3.5 Å in θ-CuAl₂(001)", "note": "The state at 3.5 Å has a whole plane of the film shifted sideways by 0.4 Å, so its energy may depend on the slab's size.", "RPBE": -0.67}, {"member": "Ir at 0.0 and 3.8 Å in Ir(100)", "rev-vdW-DF2": 0.3, "RPBE": 0.38}, {"member": "Ir at 0.0 and 4.4 Å in Ir(111)", "rev-vdW-DF2": 0.25, "r²SCAN+rVV10": 0.25}, {"member": "Ir at 0.0 and 4.6 Å in Ir(211)", "RPBE": 0.4}, {"member": "Ir at 0.3 and 4.4 Å in IrAl(110)", "rev-vdW-DF2": -1.53, "RPBE": -1.42, "BEEF-vdW": -1.34, "r²SCAN+rVV10": -1.83}, {"member": "Ir at 0.6 and 3.5 Å in IrSi(011)", "r²SCAN+rVV10": 0.6}, {"member": "Mo at 0.0 and 4.0 Å in Mo(321)", "rev-vdW-DF2": 0.18}, {"member": "Mo at 0.0 and 4.4 Å in Mo(110)", "note": "The state at 0.0 Å may be a magnet, as its test with spin gave no usable energy.", "rev-vdW-DF2": 0.0, "RPBE": 0.03, "BEEF-vdW": 0.06, "r²SCAN+rVV10": 0.0}, {"member": "Mo at 0.0 and 4.6 Å in Mo(100)", "rev-vdW-DF2": -0.01, "RPBE": 0.03, "BEEF-vdW": 0.07, "r²SCAN+rVV10": 0.0}, {"member": "Mo at 0.0 and 5.2 Å in Mo(111)", "rev-vdW-DF2": 0.2}, {"member": "Mo at 0.1 and 4.6 Å in tetragonal MoSi₂(110)", "rev-vdW-DF2": -0.1, "BEEF-vdW": -0.1, "r²SCAN+rVV10": -0.16}, {"member": "Mo at 0.6 and 4.1 Å in Mo₃Si(110)", "RPBE": -0.3, "r²SCAN+rVV10": -0.33}, {"member": "Mo at 1.1 and 5.0 Å in tetragonal MoSi₂(112)"}, {"member": "Mo at 1.2 and 4.6 Å in hexagonal MoSi₂(10-11)", "rev-vdW-DF2": 0.08, "RPBE": 0.07, "BEEF-vdW": 0.08, "r²SCAN+rVV10": 0.07}, {"member": "N at 0.0 and 4.3 Å in TiN(100)", "note": "At 0.0 Å the guest lies 1.3 Å off the site, beside or over the vacancy, rather than in it. At 4.3 Å the guest lies 1.0 Å off the site, beside or over the vacancy, rather than in it. The state at 2.1 Å isn't the lowest that was found. A structure with one of the film's atoms moved by over 1.5 Å lies 6.01 eV lower, in rev-vdW-DF2 on the structures' mesh, and such structures weren't sought for themselves.", "rev-vdW-DF2": -5.65, "RPBE": -5.29, "BEEF-vdW": -5.45, "r²SCAN+rVV10": -5.95}, {"member": "N at 0.0 and 4.8 Å in ε-TaN(10-11)", "note": "At 0.0 Å the guest lies 1.3 Å off the site, beside or over the vacancy, rather than in it. At 4.8 Å the guest lies 0.9 Å off the site, beside or over the vacancy, rather than in it. The state at 2.4 Å isn't the lowest that was found. A structure with one of the film's atoms moved by over 1.5 Å lies 4.61 eV lower, in rev-vdW-DF2 on the structures' mesh, and such structures weren't sought for themselves. The state at 4.8 Å isn't the lowest that was found. A structure with one of the film's atoms moved by over 1.5 Å lies 3.92 eV lower, in rev-vdW-DF2 on the structures' mesh, and such structures weren't sought for themselves.", "rev-vdW-DF2": -6.23, "RPBE": -5.9, "BEEF-vdW": -6.08, "r²SCAN+rVV10": -6.58}, {"member": "Nb at 0.0 and 4.6 Å in Nb(110)", "RPBE": 0.18, "BEEF-vdW": 0.2}, {"member": "Nb at 0.7 and 4.1 Å in NbSi₂(10-12)", "rev-vdW-DF2": 0.05, "RPBE": 0.05, "BEEF-vdW": 0.07, "r²SCAN+rVV10": 0.07}, {"member": "Ni at 0.0 and 4.0 Å in Ni(111)"}, {"member": "Ni at 0.0 and 4.4 Å in δ-Ni₂Si(100)", "note": "The clean slab may be a magnet, as its test with spin gave no usable energy. The state at 0.0 Å may be a magnet, as its test with spin gave no usable energy. The state at 0.7 Å has one of the film's atoms 1.3 Å off its site, so its energy includes that rearrangement. The state at 3.8 Å has a whole plane of the film shifted sideways by 0.3 Å, so its energy may depend on the slab's size. The state at 4.4 Å may be a magnet, as its test with spin gave no usable energy."}, {"member": "Ni at 0.0 and 5.2 Å in Ni(100)"}, {"member": "Ni at 0.2 and 4.2 Å in NiAl(110)", "r²SCAN+rVV10": -0.69}, {"member": "Ni at 0.7 and 3.8 Å in NiSi₂(111)", "note": "The state at 3.8 Å has a whole plane of the film shifted sideways by 0.4 Å, so its energy may depend on the slab's size.", "r²SCAN+rVV10": -1.2}, {"member": "Pd at 0.0 and 3.9 Å in Pd(100)", "RPBE": 1.12, "BEEF-vdW": 1.14, "r²SCAN+rVV10": 1.13}, {"member": "Pd at 0.0 and 4.5 Å in Pd(111)", "RPBE": 0.89, "BEEF-vdW": 0.9}, {"member": "Pt at 0.0 and 4.6 Å in Pt(111)", "RPBE": 1.08, "BEEF-vdW": 1.09, "r²SCAN+rVV10": 1.07}, {"member": "Pt at 1.0 and 4.0 Å in PtSi(011)"}, {"member": "Rh at 0.0 and 3.7 Å in Rh(100)"}, {"member": "Rh at 0.0 and 4.3 Å in Rh(111)", "RPBE": 0.38}, {"member": "Rh at 0.0 and 4.5 Å in Rh(211)", "BEEF-vdW": 0.71}, {"member": "Rh at 0.0 and 5.2 Å in Rh(110)"}, {"member": "Rh at 0.2 and 4.3 Å in RhAl(110)", "rev-vdW-DF2": -0.69}, {"member": "Ru at 0.0 and 3.9 Å in Ru(10-15)", "rev-vdW-DF2": -0.09, "RPBE": 0.05, "r²SCAN+rVV10": -0.09}, {"member": "Ru at 0.0 and 4.2 Å in Ru(0001)", "BEEF-vdW": -0.2, "r²SCAN+rVV10": -0.38}, {"member": "Ru at 0.0 and 4.4 Å in Ru(10-11)", "rev-vdW-DF2": -0.18, "RPBE": -0.06, "BEEF-vdW": 0.01, "r²SCAN+rVV10": -0.2}, {"member": "Ru at 0.0 and 4.6 Å in Ru(10-10)", "RPBE": -0.2}, {"member": "Ru at 0.2 and 4.2 Å in CsCl-type RuSi(110)", "rev-vdW-DF2": -1.02, "r²SCAN+rVV10": -1.3}, {"member": "Ru at 1.3 and 4.3 Å in RuAl(100)", "rev-vdW-DF2": 1.02, "RPBE": 1.03, "BEEF-vdW": 1.08, "r²SCAN+rVV10": 1.21}, {"member": "Sc at 0.2 and 4.9 Å in Al₃Sc(111)"}, {"member": "Si at 0.0 and 3.2 Å in Mo₃Si(110)", "r²SCAN+rVV10": 0.73}, {"member": "Si at 0.0 and 3.8 Å in CoSi₂(110)"}, {"member": "Si at 0.0 and 4.1 Å in NbSi₂(10-12)", "r²SCAN+rVV10": 0.5}, {"member": "Si at 0.0 and 4.2 Å in CsCl-type RuSi(110)", "RPBE": 0.06, "BEEF-vdW": 0.1, "r²SCAN+rVV10": 0.08}, {"member": "Si at 0.0 and 4.2 Å in TaSi₂(10-12)", "rev-vdW-DF2": 0.38}, {"member": "Si at 0.0 and 4.4 Å in C54-TiSi₂(111)"}, {"member": "Si at 0.0 and 4.4 Å in CoSi(100)", "note": "The clean slab may be a magnet, as its test with spin gave no usable energy.", "RPBE": -0.13}, {"member": "Si at 0.0 and 4.4 Å in tetragonal MoSi₂(112)", "rev-vdW-DF2": -0.13, "RPBE": -0.2}, {"member": "Si at 0.0 and 4.4 Å in tetragonal WSi₂(112)", "rev-vdW-DF2": -0.16}, {"member": "Si at 0.0 and 4.5 Å in IrSi(011)", "note": "The state at 1.5 Å has a whole plane of the film shifted sideways by 0.3 Å, so its energy may depend on the slab's size. The state at 2.7 Å has a whole plane of the film shifted sideways by 0.3 Å, so its energy may depend on the slab's size. The state at 4.5 Å has a whole plane of the film shifted sideways by 0.5 Å, so its energy may depend on the slab's size.", "BEEF-vdW": 0.33}, {"member": "Si at 0.0 and 4.5 Å in hexagonal MoSi₂(10-11)", "rev-vdW-DF2": -0.5, "r²SCAN+rVV10": -0.69}, {"member": "Si at 0.0 and 4.5 Å in tetragonal MoSi₂(110)", "rev-vdW-DF2": -1.66, "RPBE": -1.7, "BEEF-vdW": -1.71, "r²SCAN+rVV10": -1.77}, {"member": "Si at 0.0 and 4.6 Å in C54-TiSi₂(131)", "RPBE": 0.18}, {"member": "Si at 0.0 and 4.6 Å in NiSi₂(111)", "note": "At 0.0 Å the guest lies 2.2 Å off the site, beside or over the vacancy, rather than in it.", "rev-vdW-DF2": 0.04, "RPBE": -0.18, "r²SCAN+rVV10": 0.1}, {"member": "Si at 0.0 and 5.1 Å in PtSi(011)", "note": "At 0.0 Å the guest lies 1.0 Å off the site, beside or over the vacancy, rather than in it. The state at 0.0 Å has one of the film's atoms 1.5 Å off its site, so its energy includes that rearrangement.", "rev-vdW-DF2": 0.59}, {"member": "Si at 0.0 and 5.4 Å in C49-TiSi₂(021)", "note": "The state at 0.0 Å isn't the lowest that was found. A structure with the guest over 2.4 Å from the site lies 0.26 eV lower, in rev-vdW-DF2 on the structures' mesh, and such structures weren't sought for themselves."}, {"member": "Si at 0.0 and 5.6 Å in ZrSi₂(021)", "note": "At 5.6 Å the guest lies 0.9 Å off the site, beside or over the vacancy, rather than in it. The state at 0.4 Å isn't the lowest that was found. A structure with one of the film's atoms moved by over 1.5 Å lies 0.74 eV lower, in rev-vdW-DF2 on the structures' mesh, and such structures weren't sought for themselves.", "BEEF-vdW": 0.89, "r²SCAN+rVV10": 1.11}, {"member": "Si at 0.0 and 6.1 Å in CoSi₂(111)", "note": "At 0.0 Å the guest lies 2.0 Å off the site, beside or over the vacancy, rather than in it.", "RPBE": 0.2, "BEEF-vdW": 0.13}, {"member": "Si at 0.4 and 5.4 Å in ScSi(010)", "note": "The state at 2.1 Å has one of the film's atoms 1.4 Å off its site, so its energy includes that rearrangement. The state at 5.4 Å may be a magnet, as its test with spin gave no usable energy.", "rev-vdW-DF2": -0.25, "r²SCAN+rVV10": -0.25}, {"member": "Si at 0.6 and 3.5 Å in δ-Ni₂Si(100)", "note": "The clean slab may be a magnet, as its test with spin gave no usable energy. The state at 3.5 Å isn't the lowest that was found. A structure with one of the film's atoms moved by over 1.5 Å lies 0.41 eV lower, in rev-vdW-DF2 on the structures' mesh, and such structures weren't sought for themselves.", "rev-vdW-DF2": 0.08, "RPBE": 0.05, "BEEF-vdW": 0.02, "r²SCAN+rVV10": 0.07}, {"member": "Ti at 0.0 and 4.5 Å in Ti(0001)", "note": "The clean slab is 0.02 eV lower with spin in rev-vdW-DF2, with a moment of 5.1 μB. Every method's energy includes that gain, and the structure wasn't relaxed with it. The state at 0.0 Å is 0.02 eV lower with spin in rev-vdW-DF2, with a moment of 4.8 μB. Every method's energy includes that gain, and the structure wasn't relaxed with it. The state at 2.2 Å is 0.02 eV lower with spin in rev-vdW-DF2, with a moment of 5.5 μB. Every method's energy includes that gain, and the structure wasn't relaxed with it. The state at 4.5 Å is 0.02 eV lower with spin in rev-vdW-DF2, with a moment of 5.3 μB. Every method's energy includes that gain, and the structure wasn't relaxed with it.", "r²SCAN+rVV10": 0.09}, {"member": "Ti at 0.0 and 4.6 Å in C54-TiSi₂(131)", "BEEF-vdW": 0.67}, {"member": "Ti at 0.2 and 4.2 Å in TiN(100)", "note": "The state at 4.2 Å may be a magnet, as its test with spin gave no usable energy."}, {"member": "Ti at 1.0 and 4.5 Å in C49-TiSi₂(021)", "rev-vdW-DF2": -0.07, "RPBE": -0.09, "BEEF-vdW": -0.07, "r²SCAN+rVV10": -0.09}, {"member": "Ti at 1.0 and 4.7 Å in C54-TiSi₂(111)", "rev-vdW-DF2": 0.18, "BEEF-vdW": 0.2, "r²SCAN+rVV10": 0.19}, {"member": "Ti at 1.3 and 4.0 Å in Al₃Ti(110)", "rev-vdW-DF2": -0.04, "RPBE": -0.06, "BEEF-vdW": -0.04, "r²SCAN+rVV10": -0.05}, {"member": "Ti at 1.3 and 4.2 Å in γ-TiAl(110)", "rev-vdW-DF2": 0.09, "RPBE": 0.07, "BEEF-vdW": 0.07, "r²SCAN+rVV10": 0.1}, {"member": "W at 0.0 and 4.4 Å in W(110)", "BEEF-vdW": -0.14, "r²SCAN+rVV10": -0.19}, {"member": "W at 0.0 and 4.6 Å in W(100)", "note": "The state at 0.0 Å has a whole plane of the film shifted sideways by 0.5 Å, so its energy may depend on the slab's size.", "RPBE": -0.4}, {"member": "W at 1.2 and 5.1 Å in tetragonal WSi₂(112)", "rev-vdW-DF2": -0.18, "RPBE": -0.19, "BEEF-vdW": -0.18, "r²SCAN+rVV10": -0.25}, {"member": "Zr at 1.1 and 4.6 Å in ZrSi₂(021)", "rev-vdW-DF2": -0.13, "r²SCAN+rVV10": -0.13}]}]}